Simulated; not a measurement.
{"formula": "Bi2O2(SeO3)", "space_group": "Aem2", "property": "spontaneous polarisation and its reversal", "method": {"name": "r²SCAN+rVV10, by the Berry phase along a path from a relaxed non-polar structure, at 0 K", "program": "The DFT code, with our own scripts for that structure, the path, the branch and the barrier", "known_error": "In our tests on 22 ferroelectric phases, the polarisation at 0 K was typically 28% from the one measured at finite temperature and usually too high, by half or more in all five with barriers under 5 meV per atom. At worst it was 6.6 times the measured one in SrBi₂Ta₂O₉ and 3.5 times in Sn₂P₂S₆, or 1.9 and 2.3 times other published values, which we took up only after seeing those misses. No measurement tests the barrier or the field."}, "notes": ["The polarisation by this route is the change from the reference, a non-polar structure halfway to the reversed crystal, on the one branch that the Berry phase follows over 7 points of a path from there to the crystal, which are interpolated and not relaxed. It is the charge that this route carries, and one that moves other atoms, or turns whole molecules, can give another size or the opposite sign.", "The reference was relaxed with its symmetry held, and is given with its own axes, origin and order of sites.", "The reference is the top of the path. Another route could be easier.", "The ideal field comes from the path's steepest slope of the energy against the polarisation, with the whole crystal turning over at once. Real crystals switch at far lower fields, by moving the walls between domains, if they don't break down first.", "Where a cation has a lone pair, as Pb, Bi and Sn can, r²SCAN can greatly overstate the polar distortion, as it did in PbTiO₃ and Sn₂P₂S₆.", "The values leave out spin–orbit coupling.", "The remaining notes are on the crystal's structure and ground state.", "Without spin–orbit coupling, a wide gap in r²SCAN+rVV10 of an oxide of Bi is typically within about 10% of the measured edge of absorption.", "With spin–orbit coupling a gap in r²SCAN+rVV10 is usually too narrow, so it needn't be nearer the real one than the gap without."], "caution": "Some of these results are doubtful; see the notes after them.", "structure": {"cell": {"a": 11.325, "b": 16.244, "c": 5.475}, "sites": [["Bi", "4c", 0.1193, 0.25, 0], ["Bi", "4c", 0.379, 0.25, 0.4682], ["Bi", "8d", 0.1113, 0.0851, 0.4653], ["Se", "8d", 0.3599, 0.0852, 0.9533], ["O", "4a", 0, 0, 0.2499], ["O", "4c", 0.2045, 0.25, 0.3635], ["O", "8d", 0.0109, 0.1625, 0.1958], ["O", "8d", 0.2301, 0.0549, 0.0796], ["O", "8d", 0.3029, 0.1565, 0.7524], ["O", "8d", 0.4221, 0.1452, 0.1732]], "relaxed_in": "r²SCAN+rVV10", "starting_structure": "a measured one from the Crystallography Open Database"}, "values": {"spontaneous_polarisation_μC_per_cm2": null, "switching_barrier_upper_bound_meV_per_atom": 50.2, "polar_well_depth_upper_bound_meV_per_atom": 50.2, "ideal_switching_field_upper_bound_MV_per_cm": 111, "polarisation_by_this_route_μC_per_cm2": 6.2, "its_components_along_the_axes_μC_per_cm2": {"c": 6.2}, "quanta_between_branches_μC_per_cm2": {"c": 17.4}, "shifts_along_the_polarisation_Å": {"Bi1": 0.13, "Bi2": -0.05, "Bi3": -0.06, "Se": -0.13, "O1": 0.13, "O2": -0.62, "O3": -0.17, "O4": 0.56, "O5": 0.1, "O6": -0.25}, "reference_band_gap_eV": 3.1, "reference_energy_above_the_crystal_meV_per_atom": 50.2, "reference_structure": {"space_group": "Cmme", "cell": {"a": 5.47, "b": 15.999, "c": 11.398}, "sites": [["Bi", "4g", 0, 0.25, 0.1079], ["Bi", "4g", 0, 0.25, 0.6292], ["Bi", "8m", 0, 0.0838, 0.8874], ["Se", "8m", 0, 0.0749, 0.3453], ["O", "4a", 0.25, 0, 0], ["O", "4g", 0, 0.25, 0.8082], ["O", "8j", 0.25, 0.1668, 0], ["O", "8m", 0, 0.0666, 0.1942], ["O", "16o", 0.2426, 0.1374, 0.3626]]}}, "ground_state": {"method": "r²SCAN+rVV10", "program": "dft", "energy_above_hull_meV_per_atom": 0, "magnetic_order": "none"}, "notes_on_the_results": {"notes": ["The polarisation is given as this route's and not as the crystal's, since the route carries so little charge for its barrier that a field is unlikely to drive it.", "The shifts of the crystal's sites run from the reference to the crystal, and are measured from the mean of the O atoms. The largest shift in any direction is 0.75 Å, of O.", "The path has a gap at every point that was calculated.", "The remaining notes are on the crystal's structure and ground state.", "The ground state's band edges weren't searched for again with spin–orbit coupling, so its gap with that may be too wide."]}, "run_times": {"this_property": ["r²SCAN+rVV10 relaxation, 2 runs (32 atoms): 70 s (96 k-points, 2 steps) and 3.1 min (24 k-points, 17 steps) on 16 vCPUs.", "r²SCAN+rVV10 single point with band energies, 2 runs (32 atoms, 24 k-points): 16 s (bands at 15 k-points) and 21 s (bands at 49 k-points) on 16 vCPUs (AMD EPYC).", "r²SCAN+rVV10 single point with Berry-phase polarisation, 7 runs (32 atoms, 75 k-points): 64 s to 4.4 min each on 16 vCPUs, summing to 15 min.", "Together these used 5.2 vCPU-hours."]}}